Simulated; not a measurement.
{"material": "amorphous InGaZnO₄", "defect": "interstitial K", "method": "These results are calculated by density functional theory, in the hybrid HSE06 unless a key names another functional. The film is modelled by 6 periodic cells, with no surface, which were chosen from 8 for a low energy and a wide gap. First the learned potential PET-MAD-S 1.6 quenched them from the melt at about 60 K/ps, with springs to keep hot anions from pairing. r²SCAN then aged each by keeping whichever of over 100 local disturbances lowered it, and r²SCAN+rVV10 relaxed it to zero stress. Plain r²SCAN then relaxed its atoms once more. Each site is a random hollow of a cell. The film only relaxes about the defect, and isn't melted or annealed with it, so an impurity that was there during growth may be bonded otherwise. The search can move the defect by a bond or more, and to another place at each charge. Our plane-wave PAW DFT code relaxed each charge at fixed volume and spin, first in r²SCAN (500 eV) from distorted starts and from the neighbouring charges' structures, and then in HSE06 (450 eV) from the best of those, at the k-point (¼, ¼, ¼), with Γ too for the band edges. Spin–orbit coupling and zero-point motion are left out. Charged cells have Kumagai and Oba's correction, and vertical levels that of Gake et al., both in our own code, with the film's dielectric constants from perturbation theory in r²SCAN, at Γ in one to three of its cells.", "known_error": "In our tests, mostly on vacancies, H and main-group guests in oxides and nitrides, a site's thermodynamic level in HSE06 moved by 0.05 eV in VASP at the same structures (root mean square), by 0.2 in a cell four times as large, and by 0.2 with 60% more starts, which moved a mean of six sites by 0.1. Most hardly moved, and a few by 1 eV or more. Those starts moved HSE06's vertical levels by 0.4 eV, and formation energies in both HSE06 and r²SCAN by 0.2, apart from two sites in Si₃N₄. Where we compared them, HSE06's gaps of such cells lay from about 1.5 eV under measured ones (SiO₂ and AlN) to about 1 over (Nb₂O₅), so whether a level near an edge is in a real film's gap isn't settled.", "check_against_measurements": "In HSE06, eleven vertical levels in amorphous oxides were 0.9 eV from measured absorption, photoemission and detrapping energies (root mean square), which misses our bar of 0.6, though an absorption also has the attraction that these leave out. The error in a change was 1.2 eV, against 2.1 for predicting none. HSE06's thermodynamic levels in two silicate glasses failed against redox potentials in melts: under 80% of pairs were in order, and changes were worse than predicting none. A melt compensates each charge and these cells don't, and the errors follow the defect's charge, by about 1 eV for each unit.", "definitions": "A level is the Fermi level at which two relaxed charges are equal in energy, whatever barrier lies between them. A vertical level keeps the atoms of its first charge, and has no attraction between electron and hole. Each method's edges are its own highest filled and lowest empty levels of the same cell with nothing added. They can be tail states, and they and the film's own traps can lie on the miscoordinated atoms that a fast quench leaves. U is the level at which a charge gains an electron less that at which it loses one. It is given only at sites where every carrier is on or beside the defect, and the spin on the K changes in both steps with no bond between anions made or broken, so its mean needn't be the difference of the mean levels. A carrier counts as spread if under about half of it lies in a sphere of 15 atoms' volume. So small a cell can't hold a shallow, hydrogen-like state. A state with no unpaired electron is spin-restricted. Each method has its own state of each charge, which is the lowest that it found, except that one with a spread carrier has to be 0.7 eV lower to count, and one with a carrier trapped elsewhere 0.5 eV. Charges that weren't tried can be lower, as the film itself can trap further carriers. A bond is any contact within 0.45 Å of the covalent radii's sum that no third atom bridges at over 80°. Formation energies have the Fermi level at the method's own valence edge, and exchange atoms with bcc K. They leave out what the glass itself gained, where undoing the defect shows a gain. If the K held all the change, its formal valence would be the charge. An atom's spin or share is that in its Voronoi cell.", "charges_tried": ["+1", "0"], "site": "1 of 6", "place_angstrom": [0.17, 8.19, 0.74], "the_host_cells_atoms_by_number_of_bonds_in_r2scan": {"Ga": {"4": 6, "5": 8, "6": 1}, "In": {"5": 6, "6": 9}, "O": {"2": 1, "3": 20, "4": 38, "5": 1}, "Zn": {"4": 11, "5": 3, "6": 1}}, "structure_before_relaxing_made_from_the_r2scan_host": {"lattice_angstrom": [[10.942, -0.154, -0.306], [-0.154, 10.827, 0.158], [-0.302, 0.157, 10.75]], "positions_angstrom": {"Ga1": [3.92, 10.62, 8.98], "Ga2": [4.67, 2.75, 1.48], "Ga3": [8.18, 0.43, 5.32], "Ga4": [5.01, 9.77, 6.33], "Ga5": [0.41, 10.18, 9.8], "Ga6": [4.98, 7.7, 8.51], "Ga7": [7.88, 6.59, 10.1], "Ga8": [2.89, 10.76, 1.01], "Ga9": [5.82, 5.01, 3.67], "Ga10": [0.45, 5.38, 10.34], "Ga11": [8.26, 3.6, 6.56], "Ga12": [8.92, 6.56, 2.73], "Ga13": [6.26, 7.88, 3.9], "Ga14": [7.44, 6.81, 6.64], "Ga15": [8.37, 9.06, 1.46], "In16": [-0.2, 1.94, 5.29], "In17": [5.55, 2.37, 5.08], "In18": [5.66, 10.84, 2.97], "In19": [5.35, 5.43, 0.11], "In20": [1.69, 7.91, 7.05], "In21": [1.86, 0.28, 6.72], "In22": [2.35, 1.67, 3.27], "In23": [3.07, 6.03, 2.58], "In24": [0.12, 4.09, 2.6], "In25": [2.75, 7.51, -0.29], "In26": [2.45, 4.02, 5.53], "In27": [0.57, 8.9, 2.4], "In28": [7.82, 9.44, 8.82], "In29": [8.68, 3.73, 10.2], "In30": [10.15, 1.23, 0.97], "O31": [9.84, 9.07, 9.24], "O32": [10.08, 5.34, 3.38], "O33": [4.79, 6.64, 4.02], "O34": [7.09, 9.92, 10.76], "O35": [3.82, 6.34, 9.24], "O36": [3.52, 3.52, 7.54], "O37": [9.29, 3.31, 8.1], "O38": [1.39, 9.42, 11.23], "O39": [9.79, 8.13, 3.26], "O40": [4.58, 4.26, 5.17], "O41": [9.6, 5.67, 9.81], "O42": [1.33, 4.12, 9.21], "O43": [6.87, 3.57, 4.03], "O44": [8.33, 0.29, 7.45], "O45": [0.33, 1.56, 7.42], "O46": [2.93, 1.9, 1.26], "O47": [1.66, 6.07, 0.93], "O48": [4.3, 7.04, 1.15], "O49": [4.81, 9.42, 4.46], "O50": [6.53, 3.07, 7.01], "O51": [3.78, 11.0, 7.17], "O52": [2.11, 4.25, 3.4], "O53": [8.77, 2.26, 5.42], "O54": [2.21, -0.34, 2.62], "O55": [9.93, 10.03, 1.48], "O56": [2.04, 1.89, 5.3], "O57": [8.43, 5.36, 6.09], "O58": [6.29, 0.52, 5.81], "O59": [7.02, 4.96, 10.36], "O60": [2.82, 0.84, 9.75], "O61": [5.72, 6.28, 7.21], "O62": [6.14, 7.41, 10.08], "O63": [4.22, 3.69, 10.53], "O64": [6.76, 8.94, 2.45], "O65": [2.45, 5.96, 6.43], "O66": [1.06, 6.87, 9.0], "O67": [7.18, 8.17, 5.47], "O68": [4.83, 4.52, 2.15], "O69": [5.95, 9.24, 7.88], "O70": [6.26, 1.79, 1.43], "O71": [7.18, 6.3, 3.23], "O72": [4.48, 1.68, 3.42], "O73": [1.47, 9.47, 5.53], "O74": [0.13, 1.08, 10.25], "O75": [8.47, 7.42, 11.72], "O76": [7.66, 0.65, 3.5], "O77": [-0.36, 7.47, 6.56], "O78": [9.75, 10.63, 5.23], "O79": [3.97, 8.96, 9.68], "O80": [1.44, 9.65, 8.36], "O81": [11.18, 1.84, 2.84], "O82": [5.44, 1.08, 9.13], "O83": [4.58, 10.18, 1.33], "O84": [0.31, 4.06, 5.92], "O85": [2.0, 7.68, 3.3], "O86": [8.15, 7.33, 8.29], "O87": [9.11, 3.06, 1.6], "O88": [3.84, 8.24, 6.88], "O89": [8.72, 1.49, -0.64], "O90": [0.32, 3.55, 0.58], "Zn91": [0.23, 3.51, 7.78], "Zn92": [1.79, 2.4, -0.31], "Zn93": [9.68, 1.3, 8.42], "Zn94": [5.19, 4.44, 7.19], "Zn95": [7.72, 2.47, 2.73], "Zn96": [6.65, 0.99, 10.67], "Zn97": [2.66, 5.19, 8.29], "Zn98": [6.65, 1.21, 7.69], "Zn99": [10.31, 8.85, 5.02], "Zn100": [5.57, 8.6, 0.63], "Zn101": [10.29, 5.62, 5.32], "Zn102": [4.0, 2.49, 9.1], "Zn103": [2.89, 9.17, 4.14], "Zn104": [4.2, 6.64, 5.83], "Zn105": [10.15, 7.34, 8.29], "K106": [0.17, 8.19, 0.74]}}, "gap_in_hse06_ev": 2.77, "gap_in_r2scan_ev": 1.57, "levels": [{"charges": "+1/0", "above_valence_edge_in_hse06_ev": null, "below_conduction_edge_in_hse06_ev": null, "notes_on_hse06": ["Here there is no value, as a carrier is spread over the cell at charge 0."]}], "states_in_hse06": [{"charge": "+1", "unpaired_electrons": 0, "lowest_of_the_charges_tried_at_fermi_levels": "throughout the gap", "formation_energy_in_r2scan_ev": -3.35, "correction_included_in_hse06_ev": 0.33, "bonds_of_the_added_K": "O at 2.50, O at 2.52, O at 2.64, O at 2.69, O at 2.81, O at 2.98, O at 3.06 Å", "unpaired_electrons_tried_in_either_method": [0], "starts": {"HSE06": 1, "r²SCAN": 6}, "largest_force_ev_per_angstrom": 0.046, "relaxed_positions_of_atoms_that_moved_over_0.15_angstrom": {"In20": [1.57, 8.0, 6.91], "In23": [3.19, 5.85, 2.55], "In27": [-0.03, 10.18, 3.8], "O32": [10.26, 5.47, 3.3], "O33": [5.08, 6.57, 4.17], "O38": [1.56, 9.46, 11.06], "O39": [9.65, 8.22, 3.45], "O41": [9.66, 5.66, 9.97], "O47": [1.82, 5.97, 0.92], "O52": [2.08, 4.06, 3.38], "O55": [9.81, 10.2, 1.72], "O65": [2.29, 5.98, 6.44], "O67": [7.44, 8.1, 5.48], "O69": [5.99, 9.15, 7.74], "O73": [1.44, 9.64, 5.35], "O80": [1.33, 9.66, 8.22], "O81": [11.14, 1.62, 2.94], "O85": [2.46, 7.3, 3.81], "Zn94": [5.11, 4.54, 7.03], "Zn99": [9.35, 8.55, 5.36], "Zn103": [2.91, 9.16, 3.94], "Zn104": [3.71, 6.89, 5.41], "K106": [0.5, 7.86, 1.88]}}, {"charge": "0", "unpaired_electrons": 1, "carriers": "some spread over the cell", "bonds_of_the_added_K": "O at 2.50, O at 2.54, O at 2.65, O at 2.69, O at 2.79, O at 2.96, O at 3.04 Å", "atoms_with_most_spin": [{"atom": "In16", "spin": 0.03, "from_the_added_atom_angstrom": 6.3, "bonds": "O at 2.04, O at 2.15, O at 2.16, O at 2.19, O at 2.24, O at 2.37 Å"}], "other_minima": [{"uncorrected_energy_over_this_in_hse06_ev": 0.07, "unpaired_electrons": 1}], "unpaired_electrons_tried_in_either_method": [1], "starts": {"HSE06": 5, "r²SCAN": 12}, "largest_force_ev_per_angstrom": 0.01, "relaxed_positions_of_atoms_that_moved_over_0.15_angstrom": {"In20": [1.56, 8.0, 6.92], "In23": [3.19, 5.86, 2.55], "In27": [-0.04, 10.2, 3.81], "O32": [10.26, 5.49, 3.3], "O33": [5.05, 6.57, 4.15], "O38": [1.55, 9.46, 11.06], "O39": [9.6, 8.23, 3.43], "O41": [9.66, 5.68, 9.94], "O47": [1.82, 5.98, 0.91], "O52": [2.09, 4.07, 3.37], "O55": [9.82, 10.19, 1.71], "O65": [2.28, 5.98, 6.44], "O67": [7.42, 8.09, 5.47], "O69": [5.99, 9.15, 7.74], "O73": [1.44, 9.63, 5.35], "O80": [1.32, 9.67, 8.22], "O81": [11.14, 1.62, 2.93], "O85": [2.44, 7.31, 3.8], "Zn94": [5.11, 4.54, 7.04], "Zn99": [9.33, 8.55, 5.35], "Zn103": [2.9, 9.17, 3.94], "Zn104": [3.69, 6.89, 5.4], "K106": [0.48, 7.86, 1.88]}}]}